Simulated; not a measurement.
{"formula": "Li10N3Br", "space_group": "P-6m2", "property": "surface energy and band edges", "of": {"face": "(2 1 -3 0)", "terminations": ["2 Li, with 2 Li at 0.13 Å and LiNBr at 0.45 Å beneath it as cut", "Li, with LiN at 0.38 Å beneath it as cut"]}, "method": {"name": "r²SCAN on a slab", "program": "dft"}, "notes": ["The cut breaks 9.3 Li–N (1.96 to 2.06 Å) and 5.3 Li–Br (2.88 Å) bonds per nm², besides 5.3 Li–Br (3.42 Å) contacts, for the two new faces together.", "The slab's two sides differ, so its energy and stress are their means, and any pair of numbers is in the order of the terminations.", "The slab is bare and stoichiometric. A learned potential (PET-OMat) chose its cut.", "The remaining notes are on the crystal's structure and ground state.", "The gap in r²SCAN is typically 20 to 30% too narrow, by our tests."], "caution": "Some of these results are doubtful; see the notes after them.", "values": {"mean_surface_energy_J_per_m2": null, "ionisation_energy_eV": null, "electron_affinity_eV": null}, "structure": {"cell": {"a": 7.363, "c": 3.846}, "sites": [["Li", "1a", 0, 0, 0], ["Li", "3j", 0.1653, 0.8347, 0], ["Li", "3j", 0.5547, 0.4453, 0], ["Li", "3k", 0.8415, 0.1585, 0.5], ["N", "3j", 0.8419, 0.1581, 0], ["Br", "1d", "1/3", "2/3", 0.5]], "relaxed_in": "r²SCAN", "starting_structure": "a calculated one from the Materials Project", "slab": {"atoms": 112, "thickness_A": 19.3, "surface_cell": {"a": 3.85, "b": 19.48, "gamma": 90.0}}}, "ground_state": {"method": "r²SCAN", "program": "dft", "energy_above_hull_meV_per_atom": 0, "magnetic_order": "none"}, "notes_on_the_results": {"notes": ["Those differ slightly, which adds to the error of any difference between the runs, and can by itself fail a check.", "As cut, the slab has an electric field inside, from a polar cut or from charge that passes between its sides, and it wasn't relaxed. Another termination of this face needn't have one. Such a field tilts a slab's levels, and makes its energy depend on its thickness. So its figures are unreliable, and none is given as a value."], "on_the_method": {"known_error": "None applies, since it gives no value."}}, "run_times": {"this_property": ["The learned potential PET-OMat, first guess at the structure, which DFT may not use (14 atoms): 9 s on 4 vCPUs (Intel Xeon).", "The learned potential PET-OMat, screening and relaxations of candidate slabs, 6 runs (at most 128 atoms): from 87 s (1 face) to 6.9 min (10 faces) on 16 vCPUs, summing to 17 min.", "r²SCAN single point (42 atoms, 18 k-points, cell with vacuum): 95 s on 4 vCPUs (Intel Xeon).", "r²SCAN single point (42 atoms, 120 k-points, cell with vacuum): 66 s on 16 vCPUs (AMD EPYC).", "r²SCAN single point, 8 runs: from 6 s (14 atoms, 63 k-points) to 25 s (28 atoms, 48 k-points) on 4 vCPUs (Intel Xeon), summing to 1.9 min.", "r²SCAN single point, 26 runs: from 7 s (14 atoms, 1,088 k-points) to 4.5 min (168 atoms, 35 k-points, cell with vacuum) on 16 vCPUs, summing to 27 min.", "r²SCAN single point with band energies (14 atoms, 54 k-points, bands at 1 k-point): 6 s on 4 vCPUs (Intel Xeon).", "HSE06 single point (14 atoms, 54 k-points): 8 s on 16 vCPUs (AMD EPYC).", "Together these used 12 vCPU-hours.", "These runs were for 10 cuts of its faces together."]}}